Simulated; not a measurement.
{"formula": "HfZr2Ni4Ge4", "space_group": "Immm", "property": "Bader charges", "method": {"name": "r²SCAN, with Bader's analysis of the density", "program": "our DFT code", "known_error": "In our tests on over 100 crystals, our DFT code's and VASP's mean charges of an element differed by 0.01 e in the median, and by about 0.3 e at most, in perchlorates, where our DFT code's match a calculation with all the electrons."}, "notes": ["Sites are numbered by element in the order of the structure's list, and are given only where an element's atoms differ by 0.05 e or more.", "A Bader charge is not an oxidation state: in a salt it's usually smaller, and in an alloy it also counts how the atoms share the space.", "Our own script averages the atoms' charges, and gives any maximum of the density on a bond between two like atoms of a non-metal or metalloid to those atoms.", "Electrons between the atoms, as in an electride, count as an atom's unless the density has a maximum there.", "The values leave out spin–orbit coupling."], "values": {"mean_charges_e": {"Hf": 1.59, "Zr": 1.62, "Ni": -0.42, "Ge": -0.79}, "charges_of_unlike_sites_e": {"Ge1": -1.1, "Ge2": -0.48}, "mean_basin_volumes_Å3": {"Hf": 14.5, "Zr": 13.5, "Ni": 12.9, "Ge": 17.6}}, "structure": {"cell": {"a": 3.916, "b": 6.476, "c": 12.91}, "sites": [["Hf", "2a", 0, 0, 0], ["Zr", "4j", 0.5, 0, 0.372], ["Ni", "8l", 0, 0.301, 0.3229], ["Ge", "4h", 0, 0.2015, 0.5], ["Ge", "4i", 0, 0, 0.2128]], "relaxed_in": "r²SCAN", "starting_structure": "a calculated one from the Open Quantum Materials Database"}, "ground_state": {"method": "r²SCAN", "program": "our DFT code", "energy_above_hull_meV_per_atom": 19, "magnetic_order": "none"}, "run_times": {"this_property": ["Our DFT code, r²SCAN single point with Bader charges (11 atoms, 512 k-points): 57 s on 4 vCPUs (AMD EPYC)."]}}